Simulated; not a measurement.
{"defect": "Al in place of Mo", "place": "in the electrode's outer plane at interface 1", "stack": "amorphous SiO₂ between Mo(110) electrodes with 1.8 more O per nm²", "series": ["The electrode's outermost Mo site at interface 1, in a stack of amorphous SiO₂ between Mo(110) electrodes with 1.8 more O per nm², by what takes it", "Al in place of Mo, in a stack of amorphous SiO₂ between Mo(110) electrodes with 1.8 more O per nm², by its depth"], "model": "The clean cell has 210 atoms and an area of 112 Å², with sides of 10.3 and 10.9 Å. It repeats the electrode and the oxide with no vacuum, so it's a shorted capacitor with two interfaces, whose outer planes of metal are 19.5 Å apart. The electrode is 5 atomic planes of bcc Mo(110). It has r²SCAN's lattice. The oxide has 2 O atoms beyond its formula for each interface. The learned potential PET-MAD melted the oxide and cooled it over 19 ps to its bulk's density, with springs that kept the electrode whole, the silica fully bonded and the layers from mixing. r²SCAN took the lowest of 2 such stacks, tried 14 local disturbances on it (none of the last round lowered it by over 0.06 eV), and relaxed its atoms and period. It is one model, and a real interface has many structures. A barrier comes from a straight line through the oxide's inner potentials, extended towards the metal, though in a glass they can bend. ", "method": "Plane-wave PAW DFT, with waves that fade out about a cutoff of 510 eV and end at 561, a shifted 2×2×1 k-mesh and 0.2 eV of Gaussian smearing, extrapolated to none. The meta-GGA r²SCAN relaxed all the atoms. The screened hybrid HSE06, the meta-GGA LAK and the GGA PBEsol are single points on its structures. Each functional's last run had a search for lower electronic states, and a free spin unless a note says otherwise. A hybrid gives the oxide the widest gap of these, and is the least suited to the metal. The learned potential PET-MAD relaxed 11 starts at this site. r²SCAN relaxed 3 of the resulting forms. Before r²SCAN's lowest form was chosen, another learned potential relaxed 64 distortions of the best so far, and r²SCAN relaxed 2 of the new forms that it gave. The lattice is the clean stack's. Every formation energy includes r²SCAN's step to a 4×4×1 mesh, which is −0.08 eV. The oxide's band edges are its bulk's in the same functional, lined up by the potential at its inner atoms. A glass's lie in the tails of its bands. The cell is neutral, so any charge on the defect comes from the electrodes, whose Fermi level sets it. Every value is for this cell's 8.9 × 10¹³ defects per cm², with no correction to a lone defect. Inside the oxide that density favours smaller charges, lowers a positive defect's levels and raises a negative one's. No value has vibrations or temperature.", "known_errors": "Against 10 measured barriers for electrons, in stacks with stoichiometric interfaces, HSE06 was 1.34 eV off on average (42% of their size), mostly too low. That failed our check, as it did no better between like cases than predicting no change. Against 8 measured barriers for electrons, in stacks with oxidised interfaces, HSE06 was 0.80 eV off on average (25% of their size), mostly too low. That failed our check, as it did no better between like cases than predicting no change. A defect's shift of the barrier had the measured sign in 9 of 9 cases in HSE06, as a median over sites, though 7 of those medians were under 0.1 eV. No formation energy or size of a shift was checked. Where this model's barriers differ from a real gate's, a defect inside the oxide can take another charge there, and its energy differs by about its charge times that. In r²SCAN, doubling the cell's area (at one k-point) lowered the formation energies of charged defects inside the oxide by 0.07 to 0.21 eV in HfO₂ (four cases, averaging 3.5% of their mean size) and by 0.4 to 0.5 eV in SiO₂ (three, 23%). It moved two in amorphous Al₂O₃ by −0.1 and +0.7 eV, the second of which had rebuilt the small cell's glass, and two at an interface by up to 0.06 eV. A harder search, from other random starts, agreed within 0.02 eV in 22 of 23 sampled cases, and lowered one O vacancy in a glass by 1.4 eV (23%). Both used only PET-MAD. Further starts from another learned potential lowered 5 of 50 cases by over 0.1 eV, by a median of 0.4 eV (19%) and up to 4.8, and the method says whether this case had those. No search annealed, so a lower form can still be missed, above all in a glass.", "notes": ["In r²SCAN the bonding also changed over 5 Å from the defect (Mo7–O154 and Mo11–O122), which is particular to this model, and the bands' shifts include that dipole."], "conventions": "A formation energy exchanges atoms with fcc Al and bcc Mo. A solid element has its r²SCAN structure and no spin, and a hybrid's energy for a metal is a doubtful zero. Edges and peaks count from the Fermi level, and the near atoms' places from the defect, with z rising through the oxide from interface 1 to 2. The barrier runs from the Fermi level to the oxide's conduction edge. The bands' shift fades towards a far electrode because the two are shorted. The barrier's shift follows that of the bands back to the nearer interface, and a positive one raises the electrode's effective work function.", "the_site_in_the_clean_stack_in_r²SCAN": [{"atom": "Mo78", "bonds_angstrom": ["O 2.02", "O 2.44", "Mo 2.56", "Mo 2.72", "Mo 2.73", "Mo 2.74", "Mo 3.06", "Mo 3.25"], "bader_charge": 0.5}], "formation_energy_eV": {"HSE06": -1.25, "LAK": -1.16, "r²SCAN": -1.11, "PBEsol": -0.95}, "electron_barrier_of_the_clean_interface_eV": {"HSE06": 3.04, "LAK": 2.46, "r²SCAN": 2.7, "PBEsol": 2.35}, "shift_of_that_barrier_eV": {"HSE06": 0.0, "LAK": 0.0, "r²SCAN": -0.01, "PBEsol": -0.01}, "agreement_of_the_functionals": {"formation_energy": "the same sign in all, with a spread of 0.30 eV, or 27% of its mean size", "shift_of_the_barrier": "within 0.02 eV of zero in all, with a spread of 0.01 eV"}, "relaxed_structure": {"r²SCAN": {"bonds_angstrom": {"Al211": {"O117": 1.82, "Mo74": 2.65, "Mo79": 2.74, "Mo64": 2.74, "Mo61": 2.78, "Mo73": 3.02, "Mo80": 3.05, "Mo62": 3.07}}, "new_bonds_between_host_atoms_angstrom": {"Mo7–O154": 2.27, "Mo11–O122": 2.5, "Mo67–O117": 2.18, "Mo76–O193": 2.36}, "broken_bonds_angstrom": {"Mo73–O117": 3.4}, "largest_move_of_a_host_atom_angstrom": {"within 5 Å": 1.28, "beyond": 0.51}, "near_atoms_angstrom": {"Al211": [0.0, 0.0, 0.0], "O117": [1.1, -1.07, 0.99], "Mo74": [-0.15, 2.64, -0.17], "Mo79": [-2.67, 0.57, -0.12], "Mo64": [-1.14, -1.12, -2.22], "Mo61": [1.26, 0.92, -2.31], "Mo77": [2.7, -0.82, -0.13], "Mo67": [0.36, -2.89, 0.05], "Mo73": [2.35, 1.88, -0.17], "Mo80": [-2.28, -2.03, -0.05], "Mo62": [-1.37, 1.61, -2.23], "O165": [-1.09, -2.44, 1.61], "Mo63": [1.5, -1.77, -2.26], "O110": [2.39, 2.19, 2.28], "Si114": [-0.93, -2.32, 3.22], "O207": [-1.21, 3.75, 1.33], "O163": [-0.07, 2.5, 3.38]}}}, "other_minima_without_the_electronic_search": {"r²SCAN": [{"eV_higher": 0.03, "bonded_to": "eight Mo and one O"}, {"eV_higher": 0.18, "bonded_to": "four Mo and two O"}]}, "electrons": {"HSE06": {"oxide_edges_nearest_the_defect_in_the_clean_stack_eV": {"valence": -4.43, "conduction": 3.04}, "bader_charges": {"Al211": 1.45, "O117": -1.37, "Mo74": -0.09, "Mo79": 0.03, "Mo64": -0.13, "Mo61": -0.04, "Mo73": 0.08}, "their_changes_from_the_clean_stack": {"O117": -0.23, "Mo74": -0.31, "Mo79": -0.2, "Mo64": -0.16, "Mo61": -0.1, "Mo73": -0.38}, "spin_on_the_near_atoms_muB": 0.0, "shift_of_the_oxide's_bands_eV_by_distance_from_that_interface": {"4 Å": 0.03, "7 Å": 0.0, "10 Å": -0.02, "13 Å": -0.03, "16 Å": -0.02}}, "LAK": {"oxide_edges_nearest_the_defect_in_the_clean_stack_eV": {"valence": -3.76, "conduction": 2.46}, "bader_charges": {"Al211": 1.36, "O117": -1.37, "Mo74": -0.12, "Mo79": 0.04, "Mo64": -0.11, "Mo61": -0.02, "Mo73": 0.1}, "their_changes_from_the_clean_stack": {"O117": -0.21, "Mo74": -0.33, "Mo79": -0.16, "Mo64": -0.15, "Mo61": -0.09, "Mo73": -0.36}, "spin_on_the_near_atoms_muB": 0.0, "shift_of_the_oxide's_bands_eV_by_distance_from_that_interface": {"4 Å": 0.03, "7 Å": 0.0, "10 Å": -0.02, "13 Å": -0.03, "16 Å": -0.02}}, "r²SCAN": {"oxide_edges_nearest_the_defect_in_the_clean_stack_eV": {"valence": -3.66, "conduction": 2.7}, "bader_charges": {"Al211": 1.43, "O117": -1.35, "Mo74": -0.09, "Mo79": 0.03, "Mo64": -0.13, "Mo61": -0.05, "Mo73": 0.08}, "their_changes_from_the_clean_stack": {"O117": -0.23, "Mo74": -0.31, "Mo79": -0.2, "Mo64": -0.16, "Mo61": -0.1, "Mo73": -0.37}, "spin_on_the_near_atoms_muB": 0.0, "shift_of_the_oxide's_bands_eV_by_distance_from_that_interface": {"4 Å": 0.02, "7 Å": 0.0, "10 Å": -0.02, "13 Å": -0.03, "16 Å": -0.02}}, "PBEsol": {"oxide_edges_nearest_the_defect_in_the_clean_stack_eV": {"valence": -3.28, "conduction": 2.35}, "bader_charges": {"Al211": 1.34, "O117": -1.3, "Mo74": -0.03, "Mo79": 0.04, "Mo64": -0.12, "Mo61": -0.05, "Mo73": 0.08}, "their_changes_from_the_clean_stack": {"O117": -0.24, "Mo74": -0.25, "Mo79": -0.19, "Mo64": -0.14, "Mo61": -0.1, "Mo73": -0.36}, "spin_on_the_near_atoms_muB": 0.0, "shift_of_the_oxide's_bands_eV_by_distance_from_that_interface": {"4 Å": 0.02, "7 Å": -0.01, "10 Å": -0.02, "13 Å": -0.03, "16 Å": -0.02}}}, "run_times": ["search of the defect's forms with the learned potential PET-MAD (210 atoms): 149 s on 16 vCPUs (AMD EPYC).", "relaxation with r²SCAN, 7 runs (210 atoms): 91 to 525 s each on 16 vCPUs (AMD EPYC, Intel Xeon).", "single point with r²SCAN, 4 runs (210 atoms): 262 to 1,241 s each on 16 vCPUs (AMD EPYC, Intel Xeon).", "relaxations with a learned potential, and not DFT (210 atoms): 16 s on one shared H100.", "single point with HSE06, 2 runs (210 atoms): 191 to 255 s each on one H200.", "single point with LAK, 2 runs (210 atoms): 1,260 to 1,979 s each on 16 vCPUs (AMD EPYC, Intel Xeon).", "single point with PBEsol, 2 runs (210 atoms): 340 to 688 s each on 16 vCPUs (AMD EPYC, Intel Xeon)."]}